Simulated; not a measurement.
{"formula": "YSc4Ni5", "space_group": "P4/mmm", "property": "optical response and colour of a metal", "method": {"name": "r²SCAN", "program": "dft", "known_error": "In our tests on 21 metals, its reflectance near 633 nm missed the measured one by 4 percentage points in the median, but by 19 to 28 in copper, TiN and AuAl₂, and in an earlier test by 38 in VN."}, "notes": ["The spectrum is that of independent particles, without local fields or spin–orbit coupling. The free electrons' damping isn't calculated, but taken as 0.1 eV. The transitions between bands are smeared by 0.1 eV, and their lifetimes, which would smooth peaks and dips, are left out.", "A reflectance is a flat surface's at normal incidence, and the colour is that of its mirror reflection in daylight. They and ε are means over polarisations. The film is free-standing and has that mean ε, and the sunlight is AM1.5G. The sphere is far smaller than the wavelength, and a value for a range is a mean over photon energy. The dip is the lowest clear local minimum from 390 to 750 nm, and its place is only rough.", "The lowest plasmon is taken as the first energy at which ε₁ rises through zero with an ε₂ under 2, or under 5 if that zero is sharp. The strongest peak of energy loss can lie far higher. Over 8 eV ε₁ often grazes zero, so the plasmon can be many eV wide, and another zero could have counted. Its energy hasn't been tested against measurement."], "values": {"unscreened_plasma_energy_of_free_electrons_eV": 5.2, "least_unscreened_plasma_energy_over_polarisations_eV": 3.19, "polarisation_of_plasmon_and_onset": "across c", "lowest_plasmon_eV": 13.12, "interband_onset_eV": null, "reflectance_percent": {"450 nm": 38, "550 nm": 36, "633 nm": 43, "650 nm": 46}, "permittivity_at_633_nm": {"ε1": -1.8, "ε2": 7.7}, "dip_in_reflectance": {"wavelength_nm": 530, "reflectance_percent": 36}, "interband_ε2": {"0.5 eV": 71, "0.75 eV": 23, "1 eV": 19, "1.25 eV": 13, "1.5 eV": 8.6, "2 eV": 7.3, "3 eV": 12, "5 eV": 11}, "plasmonic_quality_−ε1/ε2_at_633_nm": 0.23, "colour_CIELAB": {"L*": 67, "a*": 6, "b*": -1, "C*": 6}, "sunlight_absorbed_by_an_opaque_piece_percent": 41, "daylight_through_a_10_nm_film_percent": 46, "width_of_hyperbolic_range_eV": 0.0, "absorption_of_a_small_sphere_in_water_um2_per_um3": {"400 to 700 nm": 21, "700 to 1350 nm": 8.3}, "mean_interband_ε2_from_800_to_2500_nm": 21}, "structure": {"cell": {"a": 3.191, "c": 15.945}, "sites": [["Y", "1a", 0, 0, 0], ["Sc", "2g", 0, 0, 0.2082], ["Sc", "2g", 0, 0, 0.403], ["Ni", "1d", 0.5, 0.5, 0.5], ["Ni", "2h", 0.5, 0.5, 0.1187], ["Ni", "2h", 0.5, 0.5, 0.3079]], "relaxed_in": "r²SCAN", "starting_structure": "a calculated one from the Alexandria database"}, "ground_state": {"method": "r²SCAN", "program": "dft", "energy_above_hull_meV_per_atom": 19, "magnetic_order": "none"}, "notes_on_the_results": {"notes": ["The free electrons' plasma energy is 5.20 eV (6.0 across c and 3.2 along c). The plasmon is given for light polarised across c, where the crystal conducts best. That polarisation's ε₁ first rises through zero at 2.03 eV, but with an ε₂ of 7.4 that is too damped to count as a plasmon. The lowest zero that is sharp, or has little loss, is the plasmon at 13.12 eV.", "Up to 8 eV, the mean ε₂ of the transitions between bands has local peaks of 12 at 3.0 eV and 4.6 at 7.0 eV. For light polarised across c, the ε₂ of the transitions between bands is already over 1 at 0.3 eV, the lowest energy that is looked at, so no onset is given. A clear window, in which it stays under 1 just above the plasmon, is looked for only where the plasmon lies under 5 eV.", "At 633 nm, depending on the polarisation, it reflects 40% across c and 50% along c, a contrast of 9 points by the unrounded values.", "Between 0.5 and 5 eV, a small sphere of it in water absorbs with its most prominent peak at 1.89 eV, where its cross-section for each volume is 26 μm² per μm³ and ε is −2.3 + 7.1i for the polarisation that absorbs most. By 5 eV that cross-section has risen further, to 49. The sphere's plasmon needs ε₁ near −3.5 and a small ε₂.", "From 2.03 eV to 2.16 eV, ε₁ is negative for one polarisation and positive for another, and that is the widest of several such stretches. But to count as hyperbolic it has to be larger in size than ε₂ in both, and no such range is 0.05 eV wide. Within that stretch it comes nearest at 2.10 eV, where ε is 0.89 + 7.7i across c and −0.98 + 7.9i along c."]}, "run_times": {"this_property": ["r²SCAN single point with independent-particle optics (10 atoms, 392 k-points, 177 bands, k·p interpolation between the k-points): 2.4 min on 4 vCPUs (AMD EPYC)."]}}